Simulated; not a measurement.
{"formula": "ZrAg2Zn", "space_group": "P4mm", "property": "plasma frequency and Fermi velocity", "method": {"name": "r²SCAN", "program": "The DFT code and BoltzTraP2 26.3.1", "known_error": "In our tests on 28 metals, its plasma frequencies missed the measured ones by 13% in the median and were mostly too high, most of all in the magnets Fe and FeSn, at 1.7 and 2.6 times the measured."}, "notes": ["BoltzTraP2 interpolated the bands from 270 irreducible k-points. The sums over the Fermi surface are at 300 K, without spin–orbit coupling. The plasma frequency is Drude's, unscreened. All electrons are taken to have one mean free path λ, which isn't calculated. Correlations that make electrons heavier are left out."], "structure": {"cell": {"a": 3.164, "c": 7.103}, "sites": [["Zr", "1a", 0, 0, 0], ["Ag", "1a", 0, 0, 0.4661], ["Ag", "1b", 0.5, 0.5, 0.7171], ["Zn", "1b", 0.5, 0.5, 0.2541]], "relaxed_in": "r²SCAN", "starting_structure": "a calculated one from the Alexandria database"}, "values": {"plasma_frequency_eV": 4.69, "rms_fermi_velocity_1e5_m_per_s": 4.56, "resistivity_times_mean_free_path_1e-16_ohm_m2": 10.9, "lowest_plasma_frequency_eV": 3.75, "highest_plasma_frequency_eV": 5.1, "resistivity_times_mean_free_path_along_best_axis_1e-16_ohm_m2": 9.11, "resistivity_times_mean_free_path_along_worst_axis_1e-16_ohm_m2": 18.2}, "ground_state": {"method": "r²SCAN", "program": "dft", "energy_above_hull_meV_per_atom": 89, "magnetic_order": "none"}, "notes_on_the_results": {"notes": ["The plasma frequency is 5.10 eV in the ab plane and 3.75 along c, with a root mean square of 4.69. On their own k-mesh, these sums have 0.72 states per eV and atom at the Fermi level.", "The resistivity times λ is 9.11 × 10⁻¹⁶ Ω m² in the ab plane and 18.2 along c, with a harmonic mean of 10.9."]}, "run_times": {"this_property": ["r²SCAN single point with band energies, 3 runs (4 atoms, 600 k-points): from 30 s (bands at 115 k-points) to 43 s (bands at 320 k-points) on 4 vCPUs (Intel Xeon), summing to 1.8 min.", "BoltzTraP2, band interpolation and Boltzmann transport, 2 runs (4 atoms): 8 s (4 bands, 270 irreducible k-points) and 12 s (5 bands, 115 irreducible k-points) on 4 vCPUs (AMD EPYC).", "Together these used 8.6 vCPU-minutes."]}}